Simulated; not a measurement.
{"material": "amorphous SiO₂/largely crystalline HfO₂ with an oxide layer of Te, at 10.9×10¹⁴ cations/cm²", "family": "thinner and thicker dipole layers between amorphous silica and largely crystalline hafnia", "design": {"dopant": "Te", "codopant": null, "share": 50, "cations": 12}, "added_cations_1e14_per_cm2": {"Te": 10.88}, "method": "Learned potentials made this structure. NEP89 quenched the two films, and PET-MAD relaxed them, and then, with every mass set to 25 u, melted the middle of the stack at 5000 K, held it at 3200 K for 4.5 ps, cooled it to 1400 K in 9 ps and then to 100 K, and relaxed it. r²SCAN at 500 eV (PAW, Γ point, dipole correction) then relaxed it for up to 12 steps, towards 0.12 eV/Å. Atoms tagged 0 stayed where the potentials put them, and those tagged 2 moved as one body. The undoped stacks' and crystalline oxides' values were calculated beforehand in the DFT code, with the same PAW files. A threshold shift is the vacuum step of a blank, which is the same stack with a layer of HfO₂, less this stack's. The blank's layer has as many cations as this one. What HSE06 adds to the blank is taken from a blank with eight. No cell was tested for whether bonds still join the silica to the hafnia.", "check_against_measurements": "At this dose the method failed its check. With La, Al and Y, mean shifts from the blank were 0.37 V off, where predicting no shift gives 0.29, though the three came out in the measured order. From the stack with no layer, which wasn't the check's zero, they were 0.20 V off. The measured values were interpolated or scaled from other doses, and the other elements and quantities are unchecked at this one. No measured shift was compared for Te.", "limits": "There is no silicon channel, gate metal or fixed charge, and the layer was put at the interface by hand. The potentials have no explicit long-range electrostatics. PET-MAD's energies favour large dipoles more than r²SCAN's do, so it probably exaggerates differences between layers. The slab's free faces can set its gap. The melt's height is fixed by an assumed volume for each oxide, which the added thickness mostly repeats.", "note": "This is one small glass. Its step scatters from glass to glass by 0.6 to 1.2 V, depending on the layer, so only the mean of many is a prediction. A state's shares are as the DFT code divides it among the atoms, and another division would give other shares.", "zero_of_the_shifts": "The blank only adds HfO₂ to HfO₂, which should shift nothing, yet its vacuum step lies 0.41 ± 0.05 V from that of the stack with no layer, for an unknown cause. So the zero of these shifts is unsure by about that much, and those from the blank were mostly more negative than the measured ones.", "threshold_shift_of_all_cells_V": {"mean": -0.941, "standard_error": 0.08, "cells": 128, "mean_from_the_stack_with_no_layer": -0.531}, "r2SCAN": {"vacuum_step_hafnia_less_silica_eV": -0.549, "slab_gap_eV": 3.094, "highest_filled_state_shares": {"Si": 0.0, "O": 0.78, "Hf": 0.02, "Te": 0.2}, "lowest_empty_state_shares": {"Si": 0.01, "O": 0.46, "Hf": 0.01, "Te": 0.52}, "threshold_shift_V": -1.421, "largest_force_left_eV_per_angstrom": 0.565, "dopants": {"Te": {"effective_coordination_number": 3.44, "oxygen_bond_angstrom": 1.951, "share_of_its_oxygens_on_Si": 0.24, "share_of_its_oxygens_on_Hf": 0.41}}, "Si_O_Si_bridges": 44, "oxygens_on_one_Si": 8, "O_O_bonds": 0}, "structure_from_the_learned_potentials": {"cell_angstrom": [10.5, 10.5, 32.0], "elements": "Si O Si O O Si Si O Si O O O O Si O Si O O O O Si O Si O O Si Si Si O O O O Si O O Si O O O Si O O O Si O Si O O O O O O O Si Si O O O O O O O Si Si Si O Si O O Si O O O Hf O O O Hf Hf O Hf O O O O O O O O O O Hf O O O Hf O O O Hf O O O O O Hf O O O Hf O Hf O Hf Hf O Hf O O O O O Hf Hf O Hf Hf O O O Hf O Hf Hf O O Hf O O O Hf O Hf Hf O O O Te Te O Te Te O O O O Te Te O O O Te O Te O O O O Te Te O O O Te Te O O O O O", "tags": "000011000110111111111010000111101010110101001101010011001110000000001100122111212212122122211111112122112221221221221211122211112212211221222111111111111111111111111111111111111111", "positions_angstrom": [[4.75, 7.036, 8.783], [2.42, 5.132, 6.037], [0.911, 1.338, 6.302], [9.968, 1.146, 5.533], [4.168, 9.385, 17.109], [7.247, 5.546, 9.433], [4.015, 5.354, 6.415], [6.361, 6.863, 8.993], [9.177, 10.267, 5.966], [10.36, 8.048, 10.191], [8.347, 7.773, 19.042], [8.077, 5.046, 8.136], [2.235, 3.485, 13.34], [3.529, 0.684, 10.78], [6.367, 4.282, 10.025], [0.348, 8.337, 11.745], [2.06, 4.061, 10.794], [9.919, 7.629, 12.859], [4.456, 0.852, 9.475], [2.217, 8.739, 9.433], [1.331, 4.668, 9.456], [4.184, 5.686, 8.024], [3.048, 8.351, 10.78], [8.884, 2.545, 8.248], [4.571, 6.675, 5.627], [6.017, 2.934, 6.39], [1.333, 4.062, 6.631], [6.926, 2.953, 10.839], [1.916, 7.83, 11.842], [8.94, 5.551, 14.276], [3.771, 9.676, 11.37], [9.097, 10.41, 7.606], [9.344, 4.585, 11.011], [2.568, 8.235, 5.646], [1.971, 0.809, 10.366], [8.727, 3.839, 7.275], [0.347, 9.954, 12.029], [6.882, 1.544, 9.989], [7.56, 3.459, 6.185], [9.719, 6.971, 14.342], [10.188, 4.301, 6.637], [6.1, 2.805, 12.22], [1.618, 2.688, 5.796], [0.97, 7.788, 8.999], [1.468, 6.252, 9.178], [0.536, 0.782, 11.104], [4.386, 8.223, 7.723], [8.459, 3.256, 11.241], [6.209, 0.022, 7.642], [9.829, 0.761, 10.034], [0.701, 8.116, 7.464], [10.209, 9.089, 5.446], [10.264, 4.359, 9.69], [1.187, 3.582, 12.126], [6.171, 10.5, 6.012], [0.667, 1.459, 7.902], [8.34, 5.822, 10.647], [7.453, 3.398, 14.918], [4.136, 7.255, 10.276], [5.818, 1.536, 5.55], [7.659, 10.104, 5.436], [1.819, 3.884, 8.152], [4.148, 8.184, 6.1], [5.887, 1.155, 8.752], [1.2, 8.951, 6.16], [4.926, 4.071, 5.997], [9.696, 1.158, 8.492], [5.078, 9.391, 5.511], [10.456, 4.667, 12.213], [8.172, 4.727, 15.48], [1.77, 10.483, 6.172], [5.759, 2.565, 7.961], [4.3, 6.376, 20.564], [4.34, 2.489, 26.14], [0.339, 9.493, 24.551], [6.691, 4.248, 22.893], [9.48, 4.248, 22.646], [5.388, 9.482, 22.464], [7.006, 7.739, 25.037], [1.48, 0.695, 22.878], [4.342, 5.988, 26.139], [3.196, 0.74, 26.562], [9.497, 7.755, 22.353], [5.638, 7.738, 26.509], [1.476, 2.397, 20.972], [0.342, 5.991, 24.551], [5.59, 9.492, 24.553], [3.15, 4.968, 18.416], [0.387, 4.239, 26.506], [8.116, 2.489, 24.748], [8.118, 5.989, 24.746], [2.802, 7.8, 21.263], [6.747, 7.742, 22.888], [1.466, 7.801, 22.935], [4.173, 4.358, 22.455], [5.422, 6.051, 22.406], [2.904, 7.89, 19.076], [9.432, 0.644, 22.599], [8.446, 4.239, 26.559], [0.184, 5.988, 22.377], [5.587, 2.49, 24.553], [3.198, 7.74, 26.561], [9.479, 5.749, 20.632], [1.522, 4.181, 22.795], [0.336, 2.488, 24.548], [9.591, 2.488, 26.136], [3.195, 4.24, 26.564], [9.351, 9.704, 20.5], [5.637, 4.238, 26.509], [9.594, 9.488, 26.14], [6.748, 0.767, 22.874], [9.591, 5.988, 26.136], [0.39, 0.74, 26.508], [8.01, 4.167, 21.184], [1.754, 4.239, 25.035], [2.868, 9.49, 24.749], [2.24, 9.631, 18.115], [5.59, 5.989, 24.552], [9.2, 2.452, 20.867], [7.62, 0.838, 18.992], [6.693, 2.518, 20.975], [8.448, 0.741, 26.564], [4.342, 9.49, 26.138], [7.004, 0.739, 25.038], [6.975, 9.922, 16.718], [0.176, 9.512, 22.4], [7.959, 7.74, 21.069], [8.053, 4.372, 19.052], [2.865, 2.49, 24.75], [2.869, 5.988, 24.749], [5.338, 2.506, 22.45], [5.638, 0.741, 26.51], [1.754, 0.739, 25.034], [2.845, 0.667, 21.141], [6.91, 6.006, 21.008], [8.116, 9.49, 24.755], [1.756, 7.739, 25.035], [4.251, 0.758, 22.682], [8.447, 7.736, 26.563], [0.389, 7.741, 26.507], [7.004, 4.239, 25.035], [9.273, 4.426, 16.629], [7.936, 0.828, 21.156], [0.053, 2.436, 22.423], [4.062, 9.465, 20.971], [8.696, 7.97, 15.237], [4.765, 0.269, 14.787], [6.267, 1.787, 14.839], [9.594, 5.326, 18.607], [3.964, 2.468, 20.879], [4.219, 3.488, 12.686], [4.064, 9.07, 15.244], [0.343, 0.664, 18.51], [4.692, 2.909, 14.46], [1.081, 2.441, 16.505], [3.121, 7.085, 16.502], [7.116, 7.706, 16.339], [4.129, 6.496, 18.542], [0.287, 3.756, 18.751], [6.833, 9.465, 20.989], [7.02, 5.771, 16.017], [0.93, 1.026, 15.169], [3.341, 5.948, 14.018], [10.037, 2.227, 17.727], [0.68, 6.885, 15.043], [3.759, 1.74, 11.995], [1.871, 10.164, 16.109], [6.019, 1.971, 16.752], [9.388, 9.414, 18.558], [2.708, 4.016, 21.068], [5.758, 8.035, 15.035], [1.595, 6.147, 21.013], [2.987, 0.554, 19.114], [6.05, 0.438, 18.0], [2.268, 5.723, 15.469], [0.5, 8.497, 18.368], [0.472, 2.121, 12.007], [4.211, 7.684, 22.754], [9.697, 0.738, 15.717], [1.529, 9.467, 20.914]]}, "structure_after_r2SCAN": {"cell_angstrom": [10.5, 10.5, 32.0], "elements": "Si O Si O O Si Si O Si O O O O Si O Si O O O O Si O Si O O Si Si Si O O O O Si O O Si O O O Si O O O Si O Si O O O O O O O Si Si O O O O O O O Si Si Si O Si O O Si O O O Hf O O O Hf Hf O Hf O O O O O O O O O O Hf O O O Hf O O O Hf O O O O O Hf O O O Hf O Hf O Hf Hf O Hf O O O O O Hf Hf O Hf Hf O O O Hf O Hf Hf O O Hf O O O Hf O Hf Hf O O O Te Te O Te Te O O O O Te Te O O O Te O Te O O O O Te Te O O O Te Te O O O O O", "tags": "000011000110111111111010000111101010110101001101010011001110000000001100122111212212122122211111112122112221221221221211122211112212211221222111111111111111111111111111111111111111", "positions_angstrom": [[4.75, 7.036, 8.783], [2.42, 5.132, 6.037], [0.911, 1.338, 6.302], [9.968, 1.146, 5.533], [4.771, 9.097, 16.522], [7.248, 5.55, 9.435], [4.015, 5.354, 6.415], [6.361, 6.863, 8.993], [9.177, 10.267, 5.966], [10.374, 8.065, 10.177], [8.897, 7.368, 18.482], [8.077, 5.046, 8.136], [2.2, 3.505, 13.333], [3.54, 0.796, 10.79], [6.371, 4.288, 10.02], [0.407, 8.37, 11.713], [2.07, 4.097, 10.776], [9.989, 7.666, 12.805], [4.458, 0.863, 9.459], [2.21, 8.772, 9.398], [1.335, 4.686, 9.445], [4.184, 5.686, 8.024], [3.071, 8.433, 10.736], [8.884, 2.545, 8.248], [4.571, 6.675, 5.627], [6.017, 2.934, 6.39], [1.333, 4.062, 6.631], [6.928, 2.959, 10.841], [1.973, 7.853, 11.8], [8.943, 5.594, 14.019], [3.758, 9.76, 11.355], [9.097, 10.41, 7.606], [9.345, 4.599, 10.986], [2.568, 8.235, 5.646], [1.988, 0.878, 10.31], [8.727, 3.839, 7.275], [0.441, 9.98, 11.986], [6.884, 1.548, 9.982], [7.56, 3.459, 6.185], [9.945, 6.854, 14.207], [10.188, 4.301, 6.637], [6.131, 2.838, 12.228], [1.618, 2.688, 5.796], [0.97, 7.788, 8.999], [1.499, 6.265, 9.162], [0.57, 0.81, 11.065], [4.386, 8.223, 7.723], [8.478, 3.262, 11.196], [6.209, 0.022, 7.642], [9.836, 0.766, 10.03], [0.701, 8.116, 7.464], [10.209, 9.089, 5.446], [10.267, 4.387, 9.66], [1.19, 3.598, 12.084], [6.171, 10.5, 6.012], [0.667, 1.459, 7.902], [8.346, 5.84, 10.633], [7.542, 3.438, 14.609], [4.151, 7.312, 10.269], [5.818, 1.536, 5.55], [7.659, 10.104, 5.436], [1.819, 3.884, 8.152], [4.148, 8.184, 6.1], [5.887, 1.155, 8.752], [1.2, 8.951, 6.16], [4.926, 4.071, 5.997], [9.696, 1.158, 8.492], [5.078, 9.391, 5.511], [10.471, 4.683, 12.167], [8.31, 4.698, 15.225], [1.77, 10.483, 6.172], [5.759, 2.565, 7.961], [4.818, 5.867, 19.99], [4.938, 2.054, 25.619], [0.937, 9.057, 24.031], [7.283, 3.824, 22.377], [10.086, 3.821, 22.142], [5.993, 9.04, 21.936], [7.603, 7.304, 24.516], [2.066, 0.27, 22.353], [4.94, 5.552, 25.618], [3.794, 0.304, 26.041], [10.067, 7.364, 21.875], [6.236, 7.302, 25.988], [2.04, 1.958, 20.436], [0.939, 5.556, 24.03], [6.188, 9.056, 24.032], [3.742, 4.86, 17.48], [0.984, 3.803, 25.985], [8.713, 2.054, 24.227], [8.716, 5.554, 24.225], [3.343, 7.369, 20.766], [7.345, 7.289, 22.355], [2.05, 7.361, 22.425], [4.748, 3.918, 21.914], [6.01, 5.592, 21.913], [3.52, 7.528, 18.579], [10.009, 0.214, 22.082], [9.044, 3.804, 26.038], [0.746, 5.583, 21.854], [6.185, 2.055, 24.032], [3.796, 7.305, 26.04], [9.942, 5.431, 20.197], [2.13, 3.74, 22.236], [0.934, 2.053, 24.028], [10.189, 2.053, 25.615], [3.793, 3.804, 26.043], [9.941, 9.291, 19.949], [6.235, 3.803, 25.988], [10.192, 9.053, 25.619], [7.331, 0.328, 22.345], [10.188, 5.553, 25.616], [0.987, 0.305, 25.988], [8.597, 3.747, 20.694], [2.352, 3.804, 24.515], [3.466, 9.055, 24.228], [2.816, 9.176, 17.48], [6.188, 5.553, 24.031], [9.773, 2.04, 20.376], [8.194, 0.528, 18.475], [7.255, 2.092, 20.467], [9.046, 0.306, 26.043], [4.94, 9.054, 25.617], [7.602, 0.304, 24.517], [7.476, 9.864, 16.149], [0.746, 9.089, 21.906], [8.558, 7.254, 20.547], [8.616, 3.945, 18.586], [3.463, 2.055, 24.23], [3.466, 5.553, 24.228], [5.913, 2.052, 21.936], [6.236, 0.306, 25.99], [2.352, 0.303, 24.513], [3.418, 0.196, 20.605], [7.41, 5.576, 20.457], [8.714, 9.054, 24.234], [2.354, 7.304, 24.514], [4.836, 0.305, 22.154], [9.045, 7.301, 26.042], [0.986, 7.305, 25.986], [7.602, 3.804, 24.514], [9.59, 4.281, 16.159], [8.518, 0.401, 20.628], [0.634, 1.994, 21.908], [4.646, 9.009, 20.463], [9.15, 7.783, 15.344], [5.144, 0.122, 14.228], [6.507, 1.784, 14.42], [10.098, 4.913, 18.033], [4.517, 2.013, 20.369], [4.185, 3.669, 12.831], [4.582, 8.885, 14.645], [0.876, 0.313, 17.952], [4.793, 2.777, 14.426], [1.694, 2.119, 15.999], [3.314, 7.189, 15.959], [7.378, 7.702, 16.119], [4.809, 6.218, 18.099], [0.804, 3.372, 18.127], [7.429, 9.019, 20.456], [7.309, 5.712, 16.029], [1.607, 0.788, 14.603], [3.762, 5.368, 14.075], [10.599, 1.802, 17.117], [0.968, 6.553, 14.63], [3.743, 1.887, 11.947], [2.484, 9.881, 15.51], [6.39, 1.813, 16.39], [9.939, 9.002, 18.027], [3.262, 3.537, 20.535], [6.314, 7.898, 14.536], [2.127, 5.738, 20.462], [3.51, 0.043, 18.592], [6.573, 0.271, 17.536], [2.529, 5.572, 15.467], [1.053, 8.119, 17.802], [0.481, 2.137, 11.982], [4.796, 7.212, 22.207], [10.379, 0.49, 15.148], [2.094, 9.011, 20.43]]}, "run_times": ["melt and quench of 2 cells with the learned potential PET-MAD, 64 runs (180 atoms): 2,871 to 10,060 s each on 4 vCPUs (AMD EPYC, Intel Xeon).", "r²SCAN relaxation, 128 runs (180 atoms): 181 to 1,734 s each on 16 vCPUs (AMD EPYC, Intel Xeon).", "HSE06 single point, 4 runs (180 atoms): 1,315 to 2,470 s each on 16 vCPUs (Intel Xeon)."]}